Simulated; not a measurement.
{"formula": "Sr2Rh3Ga5", "space_group": "Ibam", "property": "Bader charges", "method": {"name": "r²SCAN, with Bader's analysis of the density", "program": "our DFT code", "known_error": "In our tests on over 100 crystals, our DFT code's and VASP's mean charges of an element differed by 0.01 e in the median, and by about 0.3 e at most, in perchlorates, where our DFT code's match a calculation with all the electrons."}, "notes": ["Sites are numbered by element in the order of the structure's list, and are given only where an element's atoms differ by 0.05 e or more.", "A Bader charge is not an oxidation state: in a salt it's usually smaller, and in an alloy it also counts how the atoms share the space.", "Our own script averages the atoms' charges, and gives any maximum of the density on a bond between two like atoms of a non-metal or metalloid to those atoms.", "Electrons between the atoms, as in an electride, count as an atom's unless the density has a maximum there."], "structure": {"cell": {"a": 10.327, "b": 12.528, "c": 5.923}, "sites": [["Sr", "8j", 0.2305, 0.3627, 0], ["Rh", "4a", 0, 0, 0.25], ["Rh", "8j", 0.098, 0.6386, 0], ["Ga", "4b", 0.5, 0, 0.25], ["Ga", "8g", 0, 0.2151, 0.25], ["Ga", "8j", 0.1616, 0.096, 0]], "relaxed_in": "r²SCAN", "starting_structure": "a calculated one from the Alexandria database"}, "values": {"mean_charges_e": {"Sr": 1.36, "Rh": -0.96, "Ga": 0.03}, "charges_of_unlike_sites_e": {"Rh1": -0.79, "Rh2": -1.05, "Ga1": 0.25, "Ga2": 0.0, "Ga3": -0.04}, "mean_basin_volumes_Å3": {"Sr": 17.7, "Rh": 22.5, "Ga": 17.7}}, "ground_state": {"method": "r²SCAN", "program": "our DFT code", "energy_above_hull_meV_per_atom": 58, "magnetic_order": "none"}, "run_times": {"this_property": ["Our DFT code, r²SCAN single point with Bader charges (20 atoms, 288 k-points): 46 s on 16 vCPUs (Intel Xeon)."]}}